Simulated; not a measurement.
{"formula": "Pt9Al2Sb", "space_group": "P4/mmm", "property": "Mössbauer parameters", "of": {"nucleus": "121Sb"}, "method": {"name": "r²SCAN", "program": "dft", "known_error": "In our tests its isomer shifts missed 16 measured ones by 0.5 mm/s on average, and its quadrupole couplings missed 83 measured ones of various elements, three of them Sb's, by 10% in the median."}, "notes": ["The parameters are for atoms at rest. Velocities are for the γ ray of 37.13 keV. The coupling is eQVzz, for the ground level's tabulated quadrupole moment Q of −543 mb (Stone, IAEA, INDC(NDS)-0833, 2021).", "The isomer shift is against InSb, from the density at the nucleus by a straight line that is fitted to the measured shifts of 16 sites. In our tests that line put InSb itself at +0.47 mm/s, and not at zero. How well it ranks similar crystals hasn't been tested.", "Spin–orbit coupling is left out, which can move the gradients at and beside Pt and Sb. In our tests it moved some heavy elements' by next to nothing, and Bi's in Bi₂Se₃ by over half."], "structure": {"cell": {"a": 3.939, "c": 11.865}, "sites": [["Pt", "1a", 0, 0, 0], ["Pt", "2e", 0, 0.5, 0.5], ["Pt", "2g", 0, 0, 0.3379], ["Pt", "4i", 0, 0.5, 0.1774], ["Al", "2h", 0.5, 0.5, 0.3426], ["Sb", "1c", 0.5, 0.5, 0]], "relaxed_in": "r²SCAN", "starting_structure": "a calculated one from the Alexandria database"}, "values": {"sites": {"Sb": {"isomer_shift_mm_per_s": 0.3, "quadrupole_coupling_mm_per_s": -2.44, "Vzz_1e21_V_per_m2": 5.57, "asymmetry": 0, "Vzz_axis": "along c"}}}, "ground_state": {"method": "r²SCAN", "program": "dft", "energy_above_hull_meV_per_atom": 28, "magnetic_order": "none"}, "notes_on_the_results": {"notes": ["By Löwdin's projections, Sb's valence shell holds 1.68 s and 3.05 p electrons, of which the p orbital along the axis of Vzz holds 0.99 electrons, and the two across it 1.03 each on average. These counts move charge from anions to cations, so they compare only between sites with like neighbours, and to about 0.03 electron. In our tests an imbalance of under 0.2 electron followed the gradient poorly. In a few test crystals an s electron was worth about −19 mm/s of shift, and a p electron +1."]}, "run_times": {"this_property": ["r²SCAN single point with electric field gradients (12 atoms, 1,014 k-points): 11 s on 16 vCPUs (AMD EPYC).", "r²SCAN single point with electric field gradients (12 atoms, 486 k-points): 23 s on 4 vCPUs (AMD EPYC).", "r²SCAN single point (12 atoms, 486 k-points): 29 s on 4 vCPUs (AMD EPYC).", "Together these used 6.4 vCPU-minutes."]}}